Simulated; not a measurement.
{"formula": "CuGaTeSe", "space_group": "Cc", "property": "point defect", "of": {"defect": "Mg on Cu's site"}, "method": {"name": "HSE06 supercell at one k-point, with the atoms held where r²SCAN+rVV10 left them after a search in PBEsol, and corrected for its size", "program": "VASP 6.6.1, with our DFT code for the band gap and the permittivities, and pydefect 0.10.1 for the correction"}, "notes": ["Charges from +1 to −1 were calculated, in a supercell of 48 atoms whose images lie 10.8 Å apart. There, at one mean-value k-point, away from Γ, VASP relaxed eleven defect structures with PBEsol, and then, with r²SCAN+rVV10, the best at each charge that the defect held. A relaxation stops, often at its first step in the second functional, once it is predicted to gain under 4 meV more in the first or 8 meV in the second, and that gain is counted. One that runs out of steps may have up to 50 meV left. The size correction (after Kumagai and Oba) uses a static permittivity of 12.4 to 13.5 by axis.", "Only the nearest neighbours are listed, so longer bonds may be left out.", "A shallow level's depth isn't the hybrid's own, since the model takes its mass and permittivity from the study in r²SCAN.", "The remaining notes are on the crystal's structure and ground state.", "r²SCAN+rVV10 puts Cu's and Ag's filled d levels too high, so such a compound's gap is typically 0.6 to 1.1 eV too narrow, and can close."], "caution": "Some of these results are doubtful; see the notes after them.", "values": {"host_band_gap_eV": 1.36, "stable_charges": [1, 0], "transition_levels": [{"charges": "+1/0", "above_valence_band_eV": 1.36, "below_conduction_band_eV": 0.0, "kind": "shallow donor"}]}, "structure": {"cell": {"a": 8.189, "b": 8.187, "c": 7.026, "beta": 125.01}, "sites": [["Cu", "4a", 0, 0.138, 0], ["Ga", "4a", 0.0242, 0.3854, 0.4995], ["Te", "4a", 0.1337, 0.1195, 0.7503], ["Se", "4a", 0.1417, 0.3725, 0.2492]], "relaxed_in": "r²SCAN+rVV10", "starting_structure": "a calculated one from the Open Quantum Materials Database"}, "ground_state": {"method": "r²SCAN+rVV10", "program": "our DFT code", "energy_above_hull_meV_per_atom": 14, "magnetic_order": "none"}, "notes_on_the_results": {"notes": ["VASP then ran HSE06 on three of the defect's structures and on the perfect cell, with the atoms held. Those are the states that were stable in r²SCAN or might become so, and the hybrid hasn't tested any other charge. The valence-band top is the perfect cell's highest level, moved by r²SCAN's step from its k-point to the true top, and the gap of 1.4 eV is HSE06's by our DFT code. These values leave out spin–orbit coupling, which narrows the ground state's gap by 0.08 eV.", "As the Fermi level rises through the gap, the defect's charge goes from +1 to 0. (+1/0) is shallow: no deeper state of its electron was found, and a hydrogen-like model with a calculated band mass of 0.1 free-electron masses binds it by under 0.01 eV. No negative state was found to be stable in the gap (though the crossing (+1/−1) lies only 0.14 eV inside the conduction band).", "Counting from the valence-band top, the study from r²SCAN+rVV10's energies, in the same gap, has (+1/0) shallow, under 0.01 eV from the conduction-band bottom by a hydrogen-like model.", "At a charge of +1, it has 2 Se at 2.53 Å and 2 Te at 2.72 Å, where Cu had 2 Se at 2.40 Å and 2 Te at 2.55 Å.", "In HSE06 some of the charge is in a band at a charge of 0, so that state is left out.", "At a charge of −1 the extra electrons spread widely from each of the search's usual starting structures that settled in PBEsol, whose conduction band lies too low. So four distorted starting structures were relaxed again at a k-point where that band lies 0.34 eV higher. The lowest structure that kept those electrons localised was relaxed in r²SCAN+rVV10 at the usual k-point, and kept them there too.", "These further numbers aren't settled. A state at a charge of 0 isn't counted, since some of the charge is in a band. If it is counted, then by HSE06's own states, at +1, 0 and −1, (+1/0) lies 0.47 eV inside the conduction band. The energy of so spread an electron depends on the cell. At its one k-point, the perfect crystal's lowest empty level lies 0.70 eV above the conduction-band bottom, and the electron gains up to 0.11 eV by exchange with itself."], "on_the_method": {"known_error": "Twenty donors' levels were 0.13 eV from measured ones on average, but the eight deeper than 0.1 eV were 0.3 off and the worst 1.2."}}, "run_times": {"this_property": ["Our DFT code, r²SCAN single point, 2 runs (8 atoms): 7 s (60 k-points) and 16 s (200 k-points) on 4 vCPUs (AMD EPYC).", "Our DFT code, r²SCAN single point with band energies (8 atoms, 128 k-points, bands at 172 k-points): 19 s on 16 vCPUs (AMD EPYC).", "Our DFT code, r²SCAN single point with band energies (8 atoms, 128 k-points, bands at 5 k-points): 12 s on 4 vCPUs (AMD EPYC).", "Our DFT code, HSE06 single point with band energies (8 atoms, 75 k-points, bands at 2 k-points): 2.0 min on 16 vCPUs (AMD EPYC).", "Our DFT code, r²SCAN single point with band energies (8 atoms, 100 k-points, bands at 4 k-points): 14 s on 4 vCPUs (AMD EPYC).", "Our DFT code, r²SCAN DFPT Γ-point phonons, permittivity and Born charges with their ground state (8 atoms, 200 k-points, further k-points of its own for the field's response): 4.8 min on 16 vCPUs (AMD EPYC).", "pydefect, finite-size charge corrections, 14 runs: 2 to 3 s each on 4 vCPUs, summing to 32 s.", "Its runs, timed or not, include those on the perfect crystal, and the semilocal search for the defect's structures."]}}